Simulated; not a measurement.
{"material": "amorphous Ta₀.₈B₀.₂O₂.₃ on GaN", "family": "amorphous insulators on GaN and silicon carbide", "design": {"channel": "GaN", "host": "Ta", "guest": "B", "share": 0.2, "nitrogen": 0}, "what": "one periodic stack of amorphous Ta₀.₈B₀.₂O₂.₃ and GaN(0001), with two interfaces", "formula": "Ga120Ta24B6H18N120O78", "method": "Quenched from the melt with the learned potential PET-MAD, and partly relaxed in r²SCAN with the channel's inner planes held. The barriers use this stack's line-up, HSE06 edges for the channel, and dielectric-dependent PBE0 edges for the vibrating glass. The channel is two mirrored halves, whose backs are capped with hydrogen and face each other across a gap.", "check_against_measurements": {"summary": "Barriers for holes were compared with 18 photoemission values from three groups, mostly of simple oxides on GaN. A change of insulator within one group's values was 0.63 eV off, against 1.03 eV for predicting no change, but among the metal oxides alone it was hardly better than predicting no change. Barriers for electrons failed the same check (1.6 eV off, no better than no change), and oxynitrides, the interface's own dipole and the other properties are unchecked.", "properties": {"barrier for holes": {"bar": "missed, with an error in a change of 0.63 eV, where 0.5 was allowed and predicting no change gives 1.03", "least_change_taken_as_resolved": "0.65 eV"}}, "failed": {"barrier for electrons": "an error in a change of 1.63 eV, against a bar of 0.50 and 1.60 for predicting no change"}}, "known_limit": "Against 12 measured cases on GaN and SiC, ten of this method's conduction edges were within about 0.8 eV, as often high as low. MgO's was about 3 eV too low, and that of an oxide of Al and Ti 1.5 eV too high. So a change in the barrier for electrons between insulators was no better than predicting none.", "caveats": ["By our own rule, a cell is partly crystallised if its cations' strongest Bragg peak is over half a perfect crystal's. Glassy ones have 0.15 to 0.4 of it, and some lie between.", "The hybrid's gaps of these glasses can miss those of real films by about 2 eV either way. Silica's is 9.9 eV against a measured 8.9 (Afanas'ev and Stesmans, 2000), and MgO's barriers on GaN are 2.3 eV for holes and 0.1 for electrons, against a measured 1.2 and 2.8 (Supardan and colleagues, 2019)."], "against_photoemission": "This very pair wasn't compared. In the check's Ta₂O₅ on GaN, the insulator's conduction edge over the channel's valence edge is 0.78 eV above one group's measured value, and the barrier for holes is 0.44 eV above one group's measured value. This design may miss by another amount.", "quench_ps": 13.8, "partly_crystallised": false, "strongest_bragg_peak_of_the_cations": 0.244, "barriers_ev": {"electrons": 1.355, "holes": 1.346}, "r2scan_gap_at_one_k_point_ev": 2.43, "largest_force_left_ev_angstrom": 0.133, "structure_from_learned_potential": {"lattice_angstrom": [[9.567, 5.524, 0.0], [-9.567, 5.524, 0.0], [0.0, 0.0, 44.428]], "sites_fractional": [["Ga", 0.994, 0.5097, 0.6347], ["Ga", 0.1682, 0.8334, 0.6312], ["Ga", 0.9966, 0.9927, 0.6329], ["Ga", 0.1595, 0.3265, 0.6316], ["Ga", 0.332, 0.6633, 0.6314], ["Ga", 0.3351, 0.1593, 0.6317], ["Ga", 0.4959, 0.4969, 0.63], ["Ga", 0.6612, 0.8267, 0.6312], ["Ga", 0.4981, 0.9936, 0.6306], ["Ga", 0.6615, 0.3304, 0.632], ["Ga", 0.8277, 0.6635, 0.6276], ["Ga", 0.829, 0.1629, 0.6335], ["N", 0.1649, 0.6645, 0.6182], ["N", 0.3355, 0.9965, 0.6156], ["N", 0.1654, 0.1598, 0.6183], ["N", 0.3249, 0.4923, 0.6171], ["N", 0.4974, 0.828, 0.616], ["N", 0.496, 0.3294, 0.6173], ["N", 0.658, 0.663, 0.6146], ["N", 0.8313, 0.9972, 0.6182], ["N", 0.6653, 0.165, 0.6181], ["N", 0.826, 0.4947, 0.6167], ["N", 0.9995, 0.8309, 0.6168], ["N", 0.9933, 0.3367, 0.6198], ["Ga", 0.1664, 0.6662, 0.5738], ["Ga", 0.3339, 0.9996, 0.5726], ["Ga", 0.1667, 0.1654, 0.5738], ["Ga", 0.3321, 0.499, 0.5732], ["Ga", 0.4998, 0.8326, 0.5728], ["Ga", 0.4996, 0.3327, 0.5733], ["Ga", 0.665, 0.6666, 0.5719], ["Ga", 0.8332, 0.9997, 0.5738], ["Ga", 0.6668, 0.1665, 0.5737], ["Ga", 0.8327, 0.4986, 0.573], ["Ga", 0.0008, 0.8341, 0.573], ["Ga", 0.9986, 0.3343, 0.5745], ["N", 0.0, 0.5, 0.5587], ["N", 0.1667, 0.8333, 0.5587], ["N", 0.0, 0.0, 0.5587], ["N", 0.1667, 0.3333, 0.5587], ["N", 0.3333, 0.6667, 0.5587], ["N", 0.3333, 0.1667, 0.5587], ["N", 0.5, 0.5, 0.5587], ["N", 0.6667, 0.8333, 0.5587], ["N", 0.5, 0.0, 0.5587], ["N", 0.6667, 0.3333, 0.5587], ["N", 0.8333, 0.6667, 0.5587], ["N", 0.8333, 0.1667, 0.5587], ["Ga", 0.0, 0.5, 0.5146], ["Ga", 0.1667, 0.8333, 0.5146], ["Ga", 0.0, 0.0, 0.5146], ["Ga", 0.1667, 0.3333, 0.5146], ["Ga", 0.3333, 0.6667, 0.5146], ["Ga", 0.3333, 0.1667, 0.5146], ["Ga", 0.5, 0.5, 0.5146], ["Ga", 0.6667, 0.8333, 0.5146], ["Ga", 0.5, 0.0, 0.5146], ["Ga", 0.6667, 0.3333, 0.5146], ["Ga", 0.8333, 0.6667, 0.5146], ["Ga", 0.8333, 0.1667, 0.5146], ["N", 0.1667, 0.6667, 0.5002], ["N", 0.3333, 1.0, 0.5002], ["N", 0.1667, 0.1667, 0.5002], ["N", 0.3333, 0.5, 0.5002], ["N", 0.5, 0.8333, 0.5002], ["N", 0.5, 0.3333, 0.5002], ["N", 0.6667, 0.6667, 0.5002], ["N", 0.8333, 1.0, 0.5002], ["N", 0.6667, 0.1667, 0.5002], ["N", 0.8333, 0.5, 0.5002], ["N", 0.0, 0.8333, 0.5002], ["N", 1.0, 0.3333, 0.5002], ["Ga", 0.1667, 0.6667, 0.4562], ["Ga", 0.3333, 1.0, 0.4562], ["Ga", 0.1667, 0.1667, 0.4562], ["Ga", 0.3333, 0.5, 0.4562], ["Ga", 0.5, 0.8333, 0.4562], ["Ga", 0.5, 0.3333, 0.4562], ["Ga", 0.6667, 0.6667, 0.4562], ["Ga", 0.8333, 1.0, 0.4562], ["Ga", 0.6667, 0.1667, 0.4562], ["Ga", 0.8333, 0.5, 0.4562], ["Ga", 0.0, 0.8333, 0.4562], ["Ga", 1.0, 0.3333, 0.4562], ["N", 0.0, 0.5, 0.4418], ["N", 0.1667, 0.8333, 0.4418], ["N", 0.0, 0.0, 0.4418], ["N", 0.1667, 0.3333, 0.4418], ["N", 0.3333, 0.6667, 0.4418], ["N", 0.3333, 0.1667, 0.4418], ["N", 0.5, 0.5, 0.4418], ["N", 0.6667, 0.8333, 0.4418], ["N", 0.5, 0.0, 0.4418], ["N", 0.6667, 0.3333, 0.4418], ["N", 0.8333, 0.6667, 0.4418], ["N", 0.8333, 0.1667, 0.4418], ["Ga", 0.0, 0.5, 0.3977], ["Ga", 0.1667, 0.8333, 0.3977], ["Ga", 0.0, 0.0, 0.3977], ["Ga", 0.1667, 0.3333, 0.3977], ["Ga", 0.3333, 0.6667, 0.3977], ["Ga", 0.3333, 0.1667, 0.3977], ["Ga", 0.5, 0.5, 0.3977], ["Ga", 0.6667, 0.8333, 0.3977], ["Ga", 0.5, 0.0, 0.3977], ["Ga", 0.6667, 0.3333, 0.3977], ["Ga", 0.8333, 0.6667, 0.3977], ["Ga", 0.8333, 0.1667, 0.3977], ["N", 0.1667, 0.6667, 0.3833], ["N", 0.3333, 1.0, 0.3833], ["N", 0.1667, 0.1667, 0.3833], ["N", 0.3333, 0.5, 0.3833], ["N", 0.5, 0.8333, 0.3833], ["N", 0.5, 0.3333, 0.3833], ["N", 0.6667, 0.6667, 0.3833], ["N", 0.8333, 1.0, 0.3833], ["N", 0.6667, 0.1667, 0.3833], ["N", 0.8333, 0.5, 0.3833], ["N", 0.0, 0.8333, 0.3833], ["N", 1.0, 0.3333, 0.3833], ["H", 0.3333, 1.0, 0.3603], ["H", 0.1667, 0.1667, 0.3603], ["H", 0.3333, 0.5, 0.3603], ["H", 0.5, 0.8333, 0.3603], ["H", 0.6667, 0.6667, 0.3603], ["H", 0.6667, 0.1667, 0.3603], ["H", 0.8333, 0.5, 0.3603], ["H", 0.0, 0.8333, 0.3603], ["H", 1.0, 0.3333, 0.3603], ["Ga", 0.0026, 0.4997, 0.0003], ["Ga", 0.1712, 0.8363, 0.9992], ["Ga", 0.004, 0.0069, 0.0031], ["Ga", 0.1684, 0.3337, 0.0015], ["Ga", 0.3352, 0.6687, 0.9986], ["Ga", 0.3369, 0.1726, 0.0015], ["Ga", 0.5014, 0.4974, 0.9995], ["Ga", 0.668, 0.8351, 0.0007], ["Ga", 0.5018, 0.0019, 0.0001], ["Ga", 0.6704, 0.3375, 0.9997], ["Ga", 0.837, 0.6767, 0.9976], ["Ga", 0.8311, 0.1656, 0.0012], ["N", 0.167, 0.6663, 0.0139], ["N", 0.336, 0.0036, 0.0142], ["N", 0.1711, 0.172, 0.0165], ["N", 0.3355, 0.5023, 0.0135], ["N", 0.5003, 0.8338, 0.0146], ["N", 0.507, 0.336, 0.0157], ["N", 0.6677, 0.6673, 0.0134], ["N", 0.8334, 0.0013, 0.0157], ["N", 0.6662, 0.1694, 0.0148], ["N", 0.8386, 0.5085, 0.0125], ["N", 0.0048, 0.8378, 0.0138], ["N", 0.9994, 0.3323, 0.0149], ["Ga", 0.1671, 0.6667, 0.058], ["Ga", 0.3339, 0.0005, 0.0581], ["Ga", 0.1677, 0.1677, 0.0595], ["Ga", 0.3342, 0.5009, 0.0579], ["Ga", 0.4999, 0.8332, 0.0582], ["Ga", 0.5013, 0.3337, 0.0587], ["Ga", 0.667, 0.6665, 0.0577], ["Ga", 0.8329, 0.0001, 0.0591], ["Ga", 0.6661, 0.167, 0.0585], ["Ga", 0.834, 0.5016, 0.0575], ["Ga", 0.0008, 0.8332, 0.0581], ["Ga", 0.9998, 0.333, 0.0587], ["N", 0.0, 0.5, 0.0729], ["N", 0.1667, 0.8333, 0.0729], ["N", 0.0, 0.0, 0.0729], ["N", 0.1667, 0.3333, 0.0729], ["N", 0.3333, 0.6667, 0.0729], ["N", 0.3333, 0.1667, 0.0729], ["N", 0.5, 0.5, 0.0729], ["N", 0.6667, 0.8333, 0.0729], ["N", 0.5, 0.0, 0.0729], ["N", 0.6667, 0.3333, 0.0729], ["N", 0.8333, 0.6667, 0.0729], ["N", 0.8333, 0.1667, 0.0729], ["Ga", 0.0, 0.5, 0.1169], ["Ga", 0.1667, 0.8333, 0.1169], ["Ga", 0.0, 0.0, 0.1169], ["Ga", 0.1667, 0.3333, 0.1169], ["Ga", 0.3333, 0.6667, 0.1169], ["Ga", 0.3333, 0.1667, 0.1169], ["Ga", 0.5, 0.5, 0.1169], ["Ga", 0.6667, 0.8333, 0.1169], ["Ga", 0.5, 0.0, 0.1169], ["Ga", 0.6667, 0.3333, 0.1169], ["Ga", 0.8333, 0.6667, 0.1169], ["Ga", 0.8333, 0.1667, 0.1169], ["N", 0.1667, 0.6667, 0.1313], ["N", 0.3333, 1.0, 0.1313], ["N", 0.1667, 0.1667, 0.1313], ["N", 0.3333, 0.5, 0.1313], ["N", 0.5, 0.8333, 0.1313], ["N", 0.5, 0.3333, 0.1313], ["N", 0.6667, 0.6667, 0.1313], ["N", 0.8333, 1.0, 0.1313], ["N", 0.6667, 0.1667, 0.1313], ["N", 0.8333, 0.5, 0.1313], ["N", 0.0, 0.8333, 0.1313], ["N", 1.0, 0.3333, 0.1313], ["Ga", 0.1667, 0.6667, 0.1754], ["Ga", 0.3333, 1.0, 0.1754], ["Ga", 0.1667, 0.1667, 0.1754], ["Ga", 0.3333, 0.5, 0.1754], ["Ga", 0.5, 0.8333, 0.1754], ["Ga", 0.5, 0.3333, 0.1754], ["Ga", 0.6667, 0.6667, 0.1754], ["Ga", 0.8333, 1.0, 0.1754], ["Ga", 0.6667, 0.1667, 0.1754], ["Ga", 0.8333, 0.5, 0.1754], ["Ga", 0.0, 0.8333, 0.1754], ["Ga", 1.0, 0.3333, 0.1754], ["N", 0.0, 0.5, 0.1898], ["N", 0.1667, 0.8333, 0.1898], ["N", 0.0, 0.0, 0.1898], ["N", 0.1667, 0.3333, 0.1898], ["N", 0.3333, 0.6667, 0.1898], ["N", 0.3333, 0.1667, 0.1898], ["N", 0.5, 0.5, 0.1898], ["N", 0.6667, 0.8333, 0.1898], ["N", 0.5, 0.0, 0.1898], ["N", 0.6667, 0.3333, 0.1898], ["N", 0.8333, 0.6667, 0.1898], ["N", 0.8333, 0.1667, 0.1898], ["Ga", 0.0, 0.5, 0.2338], ["Ga", 0.1667, 0.8333, 0.2338], ["Ga", 0.0, 0.0, 0.2338], ["Ga", 0.1667, 0.3333, 0.2338], ["Ga", 0.3333, 0.6667, 0.2338], ["Ga", 0.3333, 0.1667, 0.2338], ["Ga", 0.5, 0.5, 0.2338], ["Ga", 0.6667, 0.8333, 0.2338], ["Ga", 0.5, 0.0, 0.2338], ["Ga", 0.6667, 0.3333, 0.2338], ["Ga", 0.8333, 0.6667, 0.2338], ["Ga", 0.8333, 0.1667, 0.2338], ["N", 0.1667, 0.6667, 0.2482], ["N", 0.3333, 1.0, 0.2482], ["N", 0.1667, 0.1667, 0.2482], ["N", 0.3333, 0.5, 0.2482], ["N", 0.5, 0.8333, 0.2482], ["N", 0.5, 0.3333, 0.2482], ["N", 0.6667, 0.6667, 0.2482], ["N", 0.8333, 1.0, 0.2482], ["N", 0.6667, 0.1667, 0.2482], ["N", 0.8333, 0.5, 0.2482], ["N", 0.0, 0.8333, 0.2482], ["N", 1.0, 0.3333, 0.2482], ["H", 0.3333, 1.0, 0.2712], ["H", 0.1667, 0.1667, 0.2712], ["H", 0.3333, 0.5, 0.2712], ["H", 0.5, 0.8333, 0.2712], ["H", 0.6667, 0.6667, 0.2712], ["H", 0.6667, 0.1667, 0.2712], ["H", 0.8333, 0.5, 0.2712], ["H", 0.0, 0.8333, 0.2712], ["H", 1.0, 0.3333, 0.2712], ["O", 0.1923, 0.8709, 0.6712], ["O", 0.332, 0.6854, 0.9574], ["Ta", 0.9004, 0.7309, 0.8125], ["Ta", 0.5688, 0.2517, 0.711], ["O", 0.1654, 0.0419, 0.8601], ["Ta", 0.1676, 0.8975, 0.8862], ["O", 0.0723, 0.994, 0.9136], ["O", 0.69, 0.1536, 0.9099], ["O", 0.5386, 0.0424, 0.8361], ["O", 0.4743, 0.2407, 0.8613], ["O", 0.0921, 0.5193, 0.8532], ["Ta", 0.814, 0.7881, 0.699], ["O", 0.9954, 0.3089, 0.92], ["O", 0.3116, 0.4725, 0.7198], ["O", 0.8818, 0.2663, 0.8446], ["O", 0.0003, 0.4553, 0.9577], ["O", 0.1057, 0.2698, 0.6709], ["O", 0.355, 0.1236, 0.6723], ["O", 0.2047, 0.8404, 0.9589], ["Ta", 0.067, 0.5943, 0.7618], ["O", 0.2565, 0.7116, 0.75], ["O", 0.9729, 0.7557, 0.8983], ["O", 0.4135, 0.6871, 0.8664], ["O", 0.3575, 0.6586, 0.6721], ["O", 0.8015, 0.1638, 0.9598], ["B", 0.2606, 0.1349, 0.7234], ["O", 0.3128, 0.6936, 0.811], ["Ta", 0.7138, 0.4052, 0.7806], ["Ta", 0.1543, 0.1076, 0.8221], ["Ta", 0.3916, 0.327, 0.8836], ["O", 0.3996, 0.2306, 0.7284], ["O", 0.0174, 0.061, 0.9639], ["O", 0.3804, 0.5377, 0.7733], ["Ta", 0.4173, 0.7479, 0.7728], ["O", 0.784, 0.686, 0.6654], ["O", 0.6857, 0.3932, 0.7373], ["O", 0.0164, 0.9341, 0.8068], ["Ta", 0.3351, 0.8273, 0.9334], ["Ta", 0.4019, 0.4336, 0.8055], ["O", 0.5097, 0.9831, 0.9584], ["O", 0.4778, 0.933, 0.7829], ["O", 0.8587, 0.0176, 0.9153], ["Ta", 0.5092, 0.1842, 0.8233], ["O", 0.7143, 0.7508, 0.8991], ["Ta", 0.8803, 0.828, 0.9214], ["B", 0.9122, 0.1856, 0.8264], ["O", 0.6453, 0.3216, 0.674], ["O", 0.5098, 0.8058, 0.726], ["Ta", 0.0532, 0.1518, 0.9274], ["O", 0.7767, 0.7409, 0.8408], ["Ta", 0.9809, 0.1426, 0.6983], ["O", 0.5019, 0.5159, 0.8808], ["O", 0.5236, 0.9736, 0.671], ["O", 0.9714, 0.9761, 0.6757], ["Ta", 0.1868, 0.3564, 0.7505], ["Ta", 0.463, 0.615, 0.6979], ["Ta", 0.8848, 0.4365, 0.853], ["O", 0.5023, 0.4631, 0.9595], ["Ta", 0.6324, 0.963, 0.7013], ["O", 0.7036, 0.349, 0.958], ["B", 0.2562, 0.9946, 0.6849], ["O", 0.6525, 0.8893, 0.8467], ["O", 0.713, 0.3725, 0.8302], ["O", 0.2178, 0.7324, 0.8982], ["O", 0.6862, 0.8636, 0.9599], ["O", 0.2233, 0.0022, 0.7146], ["O", 0.8184, 0.1108, 0.8035], ["O", 0.6084, 0.8101, 0.7883], ["O", 0.0064, 0.2662, 0.7307], ["O", 0.4721, 0.3129, 0.9192], ["O", 0.2222, 0.8442, 0.8493], ["B", 0.0591, 0.3811, 0.9462], ["O", 0.0235, 0.17, 0.8309], ["O", 0.0426, 0.7224, 0.784], ["O", 0.6124, 0.1142, 0.7209], ["O", 0.2209, 0.2675, 0.7844], ["O", 0.7625, 0.6027, 0.7867], ["O", 0.9723, 0.5868, 0.6708], ["O", 0.6488, 0.8203, 0.6741], ["O", 0.1179, 0.4534, 0.7718], ["O", 0.1443, 0.3385, 0.9587], ["O", 0.8958, 0.4466, 0.7834], ["O", 0.9943, 0.5541, 0.723], ["O", 0.1601, 0.1721, 0.7261], ["Ta", 0.6049, 0.7061, 0.8622], ["Ta", 0.2574, 0.6906, 0.8524], ["O", 0.5182, 0.3649, 0.7957], ["O", 0.9366, 0.6228, 0.8394], ["O", 0.5127, 0.867, 0.9109], ["O", 0.323, 0.1039, 0.8098], ["Ta", 0.8058, 0.3135, 0.9303], ["B", 0.439, 0.331, 0.9484], ["B", 0.9697, 0.6232, 0.6997], ["O", 0.9373, 0.7231, 0.7107], ["O", 0.8571, 0.733, 0.957], ["O", 0.5213, 0.5898, 0.8263], ["O", 0.8178, 0.1296, 0.6763], ["Ta", 0.6671, 0.9855, 0.9333], ["O", 0.4868, 0.5003, 0.6713], ["O", 0.3019, 0.3202, 0.8399], ["O", 0.3384, 0.2121, 0.9619], ["Ta", 0.6343, 0.9676, 0.8108], ["O", 0.2119, 0.263, 0.9021], ["O", 0.3222, 0.9883, 0.9092], ["O", 0.8125, 0.9675, 0.7179], ["O", 0.646, 0.6655, 0.7185], ["O", 0.8431, 0.4286, 0.8938], ["O", 0.6168, 0.2082, 0.7861]]}, "structure_after_r2scan": {"lattice_angstrom": [[9.567, 5.524, 0.0], [-9.567, 5.524, 0.0], [0.0, 0.0, 44.428]], "sites_fractional": [["Ga", 0.9963, 0.5121, 0.6341], ["Ga", 0.1693, 0.835, 0.6316], ["Ga", 0.9981, 0.9949, 0.6332], ["Ga", 0.1612, 0.3284, 0.6317], ["Ga", 0.3342, 0.6651, 0.6315], ["Ga", 0.3388, 0.1615, 0.6319], ["Ga", 0.4979, 0.4992, 0.6304], ["Ga", 0.6637, 0.8284, 0.6313], ["Ga", 0.4999, 0.9945, 0.6301], ["Ga", 0.6643, 0.3321, 0.6308], ["Ga", 0.8303, 0.6647, 0.6283], ["Ga", 0.8304, 0.1649, 0.6332], ["N", 0.1678, 0.6673, 0.6181], ["N", 0.337, 0.9985, 0.6158], ["N", 0.168, 0.1615, 0.6188], ["N", 0.3268, 0.4938, 0.6172], ["N", 0.4995, 0.8289, 0.6159], ["N", 0.4975, 0.3315, 0.6173], ["N", 0.6601, 0.6641, 0.6148], ["N", 0.8333, 0.9993, 0.6181], ["N", 0.6668, 0.1658, 0.6175], ["N", 0.8284, 0.497, 0.6163], ["N", 0.0013, 0.8329, 0.617], ["N", 0.9951, 0.3381, 0.6196], ["Ga", 0.1669, 0.6667, 0.5737], ["Ga", 0.334, 0.9999, 0.5727], ["Ga", 0.167, 0.1655, 0.574], ["Ga", 0.3324, 0.4993, 0.5733], ["Ga", 0.5001, 0.8325, 0.5728], ["Ga", 0.4994, 0.3331, 0.5732], ["Ga", 0.6652, 0.6667, 0.5721], ["Ga", 0.8333, 0.9998, 0.5738], ["Ga", 0.6671, 0.1665, 0.5734], ["Ga", 0.833, 0.4993, 0.5727], ["Ga", 0.0009, 0.8343, 0.5732], ["Ga", 0.9988, 0.3346, 0.5744], ["N", 0.0, 0.5, 0.5587], ["N", 0.1667, 0.8333, 0.5587], ["N", 0.0, 0.0, 0.5587], ["N", 0.1667, 0.3333, 0.5587], ["N", 0.3333, 0.6667, 0.5587], ["N", 0.3333, 0.1667, 0.5587], ["N", 0.5, 0.5, 0.5587], ["N", 0.6667, 0.8333, 0.5587], ["N", 0.5, 0.0, 0.5587], ["N", 0.6667, 0.3333, 0.5587], ["N", 0.8333, 0.6667, 0.5587], ["N", 0.8333, 0.1667, 0.5587], ["Ga", 0.0, 0.5, 0.5146], ["Ga", 0.1667, 0.8333, 0.5146], ["Ga", 0.0, 0.0, 0.5146], ["Ga", 0.1667, 0.3333, 0.5146], ["Ga", 0.3333, 0.6667, 0.5146], ["Ga", 0.3333, 0.1667, 0.5146], ["Ga", 0.5, 0.5, 0.5146], ["Ga", 0.6667, 0.8333, 0.5146], ["Ga", 0.5, 0.0, 0.5146], ["Ga", 0.6667, 0.3333, 0.5146], ["Ga", 0.8333, 0.6667, 0.5146], ["Ga", 0.8333, 0.1667, 0.5146], ["N", 0.1667, 0.6667, 0.5002], ["N", 0.3333, 1.0, 0.5002], ["N", 0.1667, 0.1667, 0.5002], ["N", 0.3333, 0.5, 0.5002], ["N", 0.5, 0.8333, 0.5002], ["N", 0.5, 0.3333, 0.5002], ["N", 0.6667, 0.6667, 0.5002], ["N", 0.8333, 1.0, 0.5002], ["N", 0.6667, 0.1667, 0.5002], ["N", 0.8333, 0.5, 0.5002], ["N", 0.0, 0.8333, 0.5002], ["N", 1.0, 0.3333, 0.5002], ["Ga", 0.1667, 0.6667, 0.4562], ["Ga", 0.3333, 1.0, 0.4562], ["Ga", 0.1667, 0.1667, 0.4562], ["Ga", 0.3333, 0.5, 0.4562], ["Ga", 0.5, 0.8333, 0.4562], ["Ga", 0.5, 0.3333, 0.4562], ["Ga", 0.6667, 0.6667, 0.4562], ["Ga", 0.8333, 1.0, 0.4562], ["Ga", 0.6667, 0.1667, 0.4562], ["Ga", 0.8333, 0.5, 0.4562], ["Ga", 0.0, 0.8333, 0.4562], ["Ga", 1.0, 0.3333, 0.4562], ["N", 0.0, 0.5, 0.4418], ["N", 0.1667, 0.8333, 0.4418], ["N", 0.0, 0.0, 0.4418], ["N", 0.1667, 0.3333, 0.4418], ["N", 0.3333, 0.6667, 0.4418], ["N", 0.3333, 0.1667, 0.4418], ["N", 0.5, 0.5, 0.4418], ["N", 0.6667, 0.8333, 0.4418], ["N", 0.5, 0.0, 0.4418], ["N", 0.6667, 0.3333, 0.4418], ["N", 0.8333, 0.6667, 0.4418], ["N", 0.8333, 0.1667, 0.4418], ["Ga", 0.0, 0.5, 0.3977], ["Ga", 0.1667, 0.8333, 0.3977], ["Ga", 0.0, 0.0, 0.3977], ["Ga", 0.1667, 0.3333, 0.3977], ["Ga", 0.3333, 0.6667, 0.3977], ["Ga", 0.3333, 0.1667, 0.3977], ["Ga", 0.5, 0.5, 0.3977], ["Ga", 0.6667, 0.8333, 0.3977], ["Ga", 0.5, 0.0, 0.3977], ["Ga", 0.6667, 0.3333, 0.3977], ["Ga", 0.8333, 0.6667, 0.3977], ["Ga", 0.8333, 0.1667, 0.3977], ["N", 0.1667, 0.6667, 0.3833], ["N", 0.3333, 1.0, 0.3833], ["N", 0.1667, 0.1667, 0.3833], ["N", 0.3333, 0.5, 0.3833], ["N", 0.5, 0.8333, 0.3833], ["N", 0.5, 0.3333, 0.3833], ["N", 0.6667, 0.6667, 0.3833], ["N", 0.8333, 1.0, 0.3833], ["N", 0.6667, 0.1667, 0.3833], ["N", 0.8333, 0.5, 0.3833], ["N", 0.0, 0.8333, 0.3833], ["N", 1.0, 0.3333, 0.3833], ["H", 0.3333, 1.0, 0.3603], ["H", 0.1667, 0.1667, 0.3603], ["H", 0.3333, 0.5, 0.3603], ["H", 0.5, 0.8333, 0.3603], ["H", 0.6667, 0.6667, 0.3603], ["H", 0.6667, 0.1667, 0.3603], ["H", 0.8333, 0.5, 0.3603], ["H", 0.0, 0.8333, 0.3603], ["H", 1.0, 0.3333, 0.3603], ["Ga", 0.0031, 0.5001, 0.0008], ["Ga", 0.1714, 0.836, 0.9995], ["Ga", 0.0019, 0.0037, 0.0006], ["Ga", 0.1672, 0.3331, 0.0023], ["Ga", 0.3357, 0.6689, 0.9991], ["Ga", 0.335, 0.1718, 0.0008], ["Ga", 0.5011, 0.4972, 0.9991], ["Ga", 0.6693, 0.8356, 0.0], ["Ga", 0.5025, 0.0019, 0.0002], ["Ga", 0.6706, 0.3374, 0.9998], ["Ga", 0.8374, 0.6748, 0.998], ["Ga", 0.8313, 0.1669, 0.0014], ["N", 0.168, 0.6666, 0.0142], ["N", 0.3366, 0.0046, 0.014], ["N", 0.1668, 0.1682, 0.0155], ["N", 0.335, 0.5014, 0.0136], ["N", 0.5018, 0.834, 0.0145], ["N", 0.5055, 0.3348, 0.0152], ["N", 0.6674, 0.667, 0.0132], ["N", 0.8351, 0.0023, 0.0151], ["N", 0.6665, 0.1695, 0.0149], ["N", 0.8385, 0.5073, 0.0129], ["N", 0.0049, 0.8376, 0.0138], ["N", 0.9993, 0.3329, 0.0154], ["Ga", 0.1671, 0.6668, 0.0582], ["Ga", 0.334, 0.0008, 0.0581], ["Ga", 0.1665, 0.1664, 0.059], ["Ga", 0.3342, 0.5009, 0.058], ["Ga", 0.5003, 0.8334, 0.0582], ["Ga", 0.501, 0.3335, 0.0585], ["Ga", 0.6668, 0.6665, 0.0576], ["Ga", 0.8336, 0.0003, 0.0586], ["Ga", 0.666, 0.167, 0.0585], ["Ga", 0.8339, 0.5015, 0.0577], ["Ga", 0.0008, 0.8337, 0.0579], ["Ga", 0.9996, 0.3331, 0.059], ["N", 0.0, 0.5, 0.0729], ["N", 0.1667, 0.8333, 0.0729], ["N", 0.0, 0.0, 0.0729], ["N", 0.1667, 0.3333, 0.0729], ["N", 0.3333, 0.6667, 0.0729], ["N", 0.3333, 0.1667, 0.0729], ["N", 0.5, 0.5, 0.0729], ["N", 0.6667, 0.8333, 0.0729], ["N", 0.5, 0.0, 0.0729], ["N", 0.6667, 0.3333, 0.0729], ["N", 0.8333, 0.6667, 0.0729], ["N", 0.8333, 0.1667, 0.0729], ["Ga", 0.0, 0.5, 0.1169], ["Ga", 0.1667, 0.8333, 0.1169], ["Ga", 0.0, 0.0, 0.1169], ["Ga", 0.1667, 0.3333, 0.1169], ["Ga", 0.3333, 0.6667, 0.1169], ["Ga", 0.3333, 0.1667, 0.1169], ["Ga", 0.5, 0.5, 0.1169], ["Ga", 0.6667, 0.8333, 0.1169], ["Ga", 0.5, 0.0, 0.1169], ["Ga", 0.6667, 0.3333, 0.1169], ["Ga", 0.8333, 0.6667, 0.1169], ["Ga", 0.8333, 0.1667, 0.1169], ["N", 0.1667, 0.6667, 0.1313], ["N", 0.3333, 1.0, 0.1313], ["N", 0.1667, 0.1667, 0.1313], ["N", 0.3333, 0.5, 0.1313], ["N", 0.5, 0.8333, 0.1313], ["N", 0.5, 0.3333, 0.1313], ["N", 0.6667, 0.6667, 0.1313], ["N", 0.8333, 1.0, 0.1313], ["N", 0.6667, 0.1667, 0.1313], ["N", 0.8333, 0.5, 0.1313], ["N", 0.0, 0.8333, 0.1313], ["N", 1.0, 0.3333, 0.1313], ["Ga", 0.1667, 0.6667, 0.1754], ["Ga", 0.3333, 1.0, 0.1754], ["Ga", 0.1667, 0.1667, 0.1754], ["Ga", 0.3333, 0.5, 0.1754], ["Ga", 0.5, 0.8333, 0.1754], ["Ga", 0.5, 0.3333, 0.1754], ["Ga", 0.6667, 0.6667, 0.1754], ["Ga", 0.8333, 1.0, 0.1754], ["Ga", 0.6667, 0.1667, 0.1754], ["Ga", 0.8333, 0.5, 0.1754], ["Ga", 0.0, 0.8333, 0.1754], ["Ga", 1.0, 0.3333, 0.1754], ["N", 0.0, 0.5, 0.1898], ["N", 0.1667, 0.8333, 0.1898], ["N", 0.0, 0.0, 0.1898], ["N", 0.1667, 0.3333, 0.1898], ["N", 0.3333, 0.6667, 0.1898], ["N", 0.3333, 0.1667, 0.1898], ["N", 0.5, 0.5, 0.1898], ["N", 0.6667, 0.8333, 0.1898], ["N", 0.5, 0.0, 0.1898], ["N", 0.6667, 0.3333, 0.1898], ["N", 0.8333, 0.6667, 0.1898], ["N", 0.8333, 0.1667, 0.1898], ["Ga", 0.0, 0.5, 0.2338], ["Ga", 0.1667, 0.8333, 0.2338], ["Ga", 0.0, 0.0, 0.2338], ["Ga", 0.1667, 0.3333, 0.2338], ["Ga", 0.3333, 0.6667, 0.2338], ["Ga", 0.3333, 0.1667, 0.2338], ["Ga", 0.5, 0.5, 0.2338], ["Ga", 0.6667, 0.8333, 0.2338], ["Ga", 0.5, 0.0, 0.2338], ["Ga", 0.6667, 0.3333, 0.2338], ["Ga", 0.8333, 0.6667, 0.2338], ["Ga", 0.8333, 0.1667, 0.2338], ["N", 0.1667, 0.6667, 0.2482], ["N", 0.3333, 1.0, 0.2482], ["N", 0.1667, 0.1667, 0.2482], ["N", 0.3333, 0.5, 0.2482], ["N", 0.5, 0.8333, 0.2482], ["N", 0.5, 0.3333, 0.2482], ["N", 0.6667, 0.6667, 0.2482], ["N", 0.8333, 1.0, 0.2482], ["N", 0.6667, 0.1667, 0.2482], ["N", 0.8333, 0.5, 0.2482], ["N", 0.0, 0.8333, 0.2482], ["N", 1.0, 0.3333, 0.2482], ["H", 0.3333, 1.0, 0.2712], ["H", 0.1667, 0.1667, 0.2712], ["H", 0.3333, 0.5, 0.2712], ["H", 0.5, 0.8333, 0.2712], ["H", 0.6667, 0.6667, 0.2712], ["H", 0.6667, 0.1667, 0.2712], ["H", 0.8333, 0.5, 0.2712], ["H", 0.0, 0.8333, 0.2712], ["H", 1.0, 0.3333, 0.2712], ["O", 0.1983, 0.8795, 0.6713], ["O", 0.3356, 0.6833, 0.9578], ["Ta", 0.911, 0.7378, 0.8134], ["Ta", 0.5601, 0.2526, 0.7078], ["O", 0.2081, 0.0775, 0.8613], ["Ta", 0.1768, 0.9133, 0.8868], ["O", 0.0741, 0.0096, 0.908], ["O", 0.6893, 0.1582, 0.9105], ["O", 0.5579, 0.0597, 0.8355], ["O", 0.4965, 0.2643, 0.8598], ["O", 0.1025, 0.5276, 0.8528], ["Ta", 0.8178, 0.7969, 0.699], ["O", 0.9987, 0.3171, 0.9195], ["O", 0.3149, 0.4784, 0.7201], ["O", 0.8942, 0.2724, 0.8461], ["O", 0.0026, 0.4577, 0.9585], ["O", 0.1101, 0.2768, 0.6713], ["O", 0.3698, 0.1302, 0.6735], ["O", 0.2079, 0.8386, 0.9595], ["Ta", 0.0762, 0.6053, 0.7602], ["O", 0.2689, 0.726, 0.7506], ["O", 0.9921, 0.7705, 0.9026], ["O", 0.4227, 0.6922, 0.8674], ["O", 0.3604, 0.6638, 0.6722], ["O", 0.8073, 0.1695, 0.9599], ["B", 0.2603, 0.1422, 0.7239], ["O", 0.3276, 0.7101, 0.8125], ["Ta", 0.7162, 0.4194, 0.7757], ["Ta", 0.1737, 0.1228, 0.8227], ["Ta", 0.3967, 0.3314, 0.8821], ["O", 0.3974, 0.2399, 0.7283], ["O", 0.0045, 0.0212, 0.959], ["O", 0.3897, 0.5508, 0.7732], ["Ta", 0.4248, 0.7598, 0.7744], ["O", 0.7868, 0.6954, 0.6654], ["O", 0.6768, 0.4025, 0.7336], ["O", 0.0353, 0.9421, 0.8107], ["Ta", 0.3401, 0.827, 0.9343], ["Ta", 0.4145, 0.4511, 0.8054], ["O", 0.5133, 0.9842, 0.9587], ["O", 0.4949, 0.9477, 0.7833], ["O", 0.8632, 0.0353, 0.9143], ["Ta", 0.5285, 0.2002, 0.822], ["O", 0.732, 0.7672, 0.9005], ["Ta", 0.8936, 0.842, 0.9251], ["B", 0.9251, 0.1925, 0.8277], ["O", 0.651, 0.3265, 0.6723], ["O", 0.5146, 0.8135, 0.725], ["Ta", 0.0587, 0.1608, 0.9258], ["O", 0.7854, 0.7452, 0.8419], ["Ta", 0.9836, 0.1516, 0.6986], ["O", 0.513, 0.5208, 0.8815], ["O", 0.525, 0.9768, 0.6704], ["O", 0.9755, 0.9849, 0.6759], ["Ta", 0.1911, 0.3641, 0.7508], ["Ta", 0.4673, 0.6234, 0.6983], ["Ta", 0.8942, 0.4421, 0.8533], ["O", 0.4963, 0.4603, 0.9591], ["Ta", 0.6347, 0.9713, 0.7009], ["O", 0.7032, 0.3513, 0.9582], ["B", 0.263, 0.0011, 0.6857], ["O", 0.6619, 0.8957, 0.8478], ["O", 0.7314, 0.3815, 0.8286], ["O", 0.2289, 0.7347, 0.8989], ["O", 0.6962, 0.8696, 0.9593], ["O", 0.2239, 0.0097, 0.7147], ["O", 0.8328, 0.1197, 0.8044], ["O", 0.62, 0.8196, 0.7882], ["O", 0.0113, 0.2784, 0.7307], ["O", 0.4639, 0.3076, 0.9189], ["O", 0.2295, 0.8529, 0.8507], ["B", 0.0557, 0.3795, 0.9468], ["O", 0.0359, 0.1762, 0.8322], ["O", 0.0501, 0.7278, 0.7839], ["O", 0.6094, 0.1216, 0.7197], ["O", 0.2295, 0.2789, 0.785], ["O", 0.7741, 0.6156, 0.7866], ["O", 0.9755, 0.6004, 0.6688], ["O", 0.6537, 0.8283, 0.6741], ["O", 0.1273, 0.4667, 0.7721], ["O", 0.1305, 0.3237, 0.9598], ["O", 0.8956, 0.4531, 0.7763], ["O", 0.0162, 0.5737, 0.7201], ["O", 0.1568, 0.1754, 0.7273], ["Ta", 0.6166, 0.7134, 0.8639], ["Ta", 0.2665, 0.6996, 0.8546], ["O", 0.5321, 0.3847, 0.7956], ["O", 0.947, 0.6305, 0.8402], ["O", 0.5185, 0.8694, 0.9114], ["O", 0.3404, 0.1217, 0.8088], ["Ta", 0.807, 0.3192, 0.9303], ["B", 0.4308, 0.3289, 0.9476], ["B", 0.9792, 0.6371, 0.698], ["O", 0.9423, 0.7324, 0.7099], ["O", 0.8555, 0.723, 0.9575], ["O", 0.5315, 0.6045, 0.8271], ["O", 0.8211, 0.1379, 0.6762], ["Ta", 0.6745, 0.9921, 0.9329], ["O", 0.4915, 0.5081, 0.6717], ["O", 0.3119, 0.3368, 0.8397], ["O", 0.3257, 0.212, 0.9614], ["Ta", 0.6495, 0.9752, 0.8116], ["O", 0.2145, 0.2778, 0.9018], ["O", 0.3266, 0.9914, 0.911], ["O", 0.8156, 0.9771, 0.7179], ["O", 0.6504, 0.6733, 0.7185], ["O", 0.8456, 0.4332, 0.8939], ["O", 0.6234, 0.2249, 0.7835]]}, "definitions": "The barrier for holes is the channel's valence edge less the insulator's, and that for electrons is the insulator's conduction edge less the channel's. By our own rule, the glass's valence edge passes over one filled level for every 20 anions, which in oxides usually puts it 0.2 to 0.7 eV under the highest, and with nitrogen can put it further. Its conduction edge passes over up to as many empty levels that are spread over fewer than ten atoms.", "run_times": ["r²SCAN and HSE06 on the channel's crystal (4 atoms): 11 s on 16 vCPUs (Intel Xeon).", "melt, quench and vibrations of the glass with PET-MAD, 6 runs (99 atoms): 1,955 to 2,280 s each on 4 vCPUs (AMD EPYC).", "r²SCAN relaxation of the glass in the DFT code, 6 runs (99 atoms): 195 to 463 s each on 16 vCPUs (AMD EPYC).", "levels of the glass in the DFT code, once with HSE06 and twice with dielectric-dependent PBE0, 6 runs (99 atoms): 195 to 840 s each on 16 vCPUs (AMD EPYC, Intel Xeon).", "melt and quench of the insulator on the channel with PET-MAD, 10 runs (276 atoms): 813 to 1,658 s each on 16 vCPUs (AMD EPYC, Intel Xeon).", "r²SCAN relaxation of the stack in the DFT code, 10 runs (366 atoms): 414 to 846 s each on 16 vCPUs (Intel Xeon)."]}